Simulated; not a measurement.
{"formula": "CsRb2AlBi2", "space_group": "Ibam", "property": "Bader charges", "method": {"name": "r²SCAN+rVV10, with Bader's analysis of the density", "program": "our DFT code", "known_error": "In our tests on over 100 crystals, our DFT code's and VASP's mean charges of an element differed by 0.01 e in the median, and by about 0.3 e at most, in perchlorates, where our DFT code's match a calculation with all the electrons."}, "notes": ["A Bader charge is not an oxidation state: in a salt it's usually smaller, and in an alloy it also counts how the atoms share the space.", "Our own script averages the atoms' charges, and gives any maximum of the density on a bond between two like atoms of a non-metal or metalloid to those atoms.", "The values leave out spin–orbit coupling.", "The remaining notes are on the crystal's structure and ground state.", "The ground state's two gaps alone don't show whether spin–orbit coupling has inverted the bands.", "Without spin–orbit coupling, the gap in r²SCAN+rVV10 of a compound of Pb, Bi or Po can be far wider than the real one, as it is in PbTe and Bi₂Te₃.", "With spin–orbit coupling a gap in r²SCAN+rVV10 is usually too narrow, unless the bands are inverted, so it needn't be nearer the real one than the gap without."], "structure": {"cell": {"a": 9.364, "b": 15.203, "c": 7.467}, "sites": [["Cs", "4a", 0, 0, 0.25], ["Rb", "8j", 0.1898, 0.325, 0], ["Al", "4b", 0.5, 0, 0.25], ["Bi", "8j", 0.1725, 0.5927, 0]], "relaxed_in": "r²SCAN+rVV10", "starting_structure": "a calculated one from the Alexandria database"}, "values": {"mean_charges_e": {"Cs": 0.65, "Rb": 0.72, "Al": 1.22, "Bi": -1.66}, "mean_basin_volumes_Å3": {"Cs": 43.3, "Rb": 34.5, "Al": 15.2, "Bi": 64.3}}, "ground_state": {"method": "r²SCAN+rVV10", "program": "our DFT code", "energy_above_hull_meV_per_atom": 22, "magnetic_order": "none"}, "notes_on_the_results": {"notes": ["The basins leave out 4% of the cell, where the density is under 0.001 electrons per bohr³."]}, "run_times": {"this_property": ["Our DFT code, r²SCAN+rVV10 single point with Bader charges (12 atoms, 75 k-points): 69 s on 4 vCPUs (Intel Xeon)."]}}